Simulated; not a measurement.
{"formula": "AgAu2Zn4", "space_group": "P2_1/m", "property": "relaxed structure and formation energy", "method": {"name": "r²SCAN", "program": "dft", "known_error": "On alloys and other crystals with few anions or none in our tests, it missed measured formation enthalpies by 0.05 eV per atom and volumes by 1.5% on average. Its competing phases and elements may have used any of our builds. Put on one zero, their energies agreed within 0.13 meV per atom in nine of ten, but about one magnetic run in fifty ended in another state."}, "notes": ["A learned potential took the relaxation's first steps, and DFT finished it. No distortion of lower symmetry was looked for, except any that an order of spins or orbitals brings, so the crystal may be unstable against one.", "The values with spin–orbit coupling rest on a further run, with no atom moved. All the others leave it out.", "The hull is built from a list of measured and predicted phases of these elements, in the same method. Most of those were relaxed by a learned potential and then loosely by DFT, which in a few left the potential's cell as it was.", "In our tests the cohesive energies of 22 transition metals missed by 0.4 eV per atom on average, and a compound carries its elements' errors in proportion.", "The states at the Fermi level are averaged over about 0.1 eV.", "A label such as Au1 counts that element's sites, in the structure's order.", "The formation energy is relative to fcc Ag, fcc Au and hcp Zn."], "caution": "Some of these results are doubtful; see the notes after them.", "values": {"formation_energy_eV_per_atom": -0.103, "energy_above_hull_meV_per_atom": 72, "cohesive_energy_eV_per_atom": 2.33, "band_gap_eV": 0.0, "states_at_fermi_level_per_eV_per_atom": 0.22, "unenhanced_sommerfeld_coefficient_mJ_per_K2_per_mol_of_atoms": 0.51, "density_g_per_cm3": 11.4, "volume_Å3_per_atom": 15.88, "magnetic_order": "none", "formation_energy_with_spin_orbit_eV_per_atom": -0.109, "band_gap_with_spin_orbit_eV": 0.0, "states_at_fermi_level_with_spin_orbit_per_eV_per_atom": 0.22, "dimensions_of_bonding": 3, "is_polar": false, "nearest_neighbours_Å": {"Zn–Zn": 2.45, "Au–Zn": 2.61, "Ag–Zn": 2.64}, "neighbours": {"Ag": "6 Zn (4 at 2.64 to 2.74 and 2 at 3.17 Å) and 6 Au at 2.82 to 2.99 Å", "Au1": "6 Zn at 2.61 to 2.94 Å, 3 Ag (2 at 2.89 and 1 at 2.90 Å) and 3 Au (1 at 2.92 and 2 at 3.08 Å)", "Au2": "8 Zn at 2.68 to 2.83 Å, 3 Ag (1 at 2.82 and 2 at 2.99 Å) and 1 Au at 2.92 Å", "Zn1": "9 Zn at 2.60 to 3.01 Å, 1 Ag at 2.68 Å and 2 Au at 2.78 and 2.94 Å", "Zn2": "5 Zn (1 at 2.60, 2 at 2.70 and 2 at 3.01 Å), 4 Au (1 at 2.61 and 3 at 2.83 Å) and 3 Ag (1 at 2.64 and 2 at 3.17 Å)", "Zn3": "6 Zn at 2.45 to 3.18 Å, 4 Au at 2.65 to 2.83 Å and 1 Ag at 2.74 Å"}, "lowest_mixture_of_other_formulas": [{"formula": "AuZn3", "space_group": "Pm-3n", "share_of_atoms": 0.571, "formation_energy_eV_per_atom": -0.18, "structure_is_from": "the Materials Project"}, {"formula": "AgAuZn", "space_group": "P6_3/mmc", "share_of_atoms": 0.429, "formation_energy_eV_per_atom": -0.169, "structure_is_by_analogy": true}], "energy_above_that_mixture_meV_per_atom": 72}, "structure": {"cell": {"a": 6.698, "b": 5.04, "c": 7.224, "beta": 114.27}, "sites": [["Ag", "2e", 0.2364, 0.25, 0.2132], ["Au", "2e", 0.6439, 0.25, 0.5736], ["Au", "2e", 0.7756, 0.25, 0.0125], ["Zn", "2e", -0.0031, 0.25, 0.4324], ["Zn", "2e", 0.0599, 0.25, 0.8122], ["Zn", "4f", 0.391, 0.0069, 0.7586]], "relaxed_in": "r²SCAN", "before_relaxation": {"source": "a calculated one from the Alexandria database", "space_group": "P2_1/m", "cell": {"a": 6.784, "b": 5.123, "c": 7.323, "beta": 114.65}, "sites": [["Ag", "2e", 0.2397, 0.25, 0.2134], ["Au", "2e", 0.6414, 0.25, 0.5735], ["Au", "2e", 0.777, 0.25, 0.0129], ["Zn", "2e", 0.0062, 0.25, 0.4362], ["Zn", "2e", 0.0582, 0.25, 0.8136], ["Zn", "4f", 0.389, 0.0068, 0.7591]]}}, "notes_on_the_results": {"notes": ["Another structure of this formula, one from Alexandria in space group R-3m, lies 71 meV per atom below the crystal. That structure has a formation energy of −0.174 eV per atom and 16.5 Å³ per atom, and is listed with 7 atoms in its primitive cell. On its own mesh of k-points, that structure's gap is zero in r²SCAN.", "No lower state came from starting with parallel spins."]}, "run_times": {"relaxation_and_ground_state": ["The learned potential PET-MAD, first guess at the structure, which DFT may not use (14 atoms): 12 s on 4 vCPUs (AMD EPYC).", "r²SCAN single point, 2 runs (14 atoms): 17 s (150 k-points, light settings) and 25 s (48 k-points, spin-polarised) on 4 vCPUs (Intel Xeon).", "r²SCAN single point, 3 runs (14 atoms): from 10 s (150 k-points, spin-polarised, light settings) to 26 s (420 k-points) on 16 vCPUs (Intel Xeon), summing to 54 s.", "r²SCAN relaxation, 2 runs (14 atoms): 28 s (180 k-points, 6 steps) and 37 s (420 k-points, 5 steps) on 16 vCPUs (Intel Xeon).", "r²SCAN single point with band energies (14 atoms, 192 k-points, bands at 312 k-points): 34 s on 16 vCPUs (Intel Xeon).", "r²SCAN single point with density of states (14 atoms, 90 k-points, 720-point k-mesh for the density of states): 19 s on 16 vCPUs (Intel Xeon).", "r²SCAN+SOC single point with density of states (14 atoms, 90 k-points, 720-point k-mesh for the density of states): 85 s on 16 vCPUs (Intel Xeon).", "Together these used 72 vCPU-minutes."]}}